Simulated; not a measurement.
{"formula": "Sn7GeO16", "space_group": "Immm", "property": "point defect", "of": {"defect": "N on O's site", "site": ["O", "8l", 0, 0.1872, 0.3849]}, "method": {"name": "HSE06 supercell at one k-point, with the atoms held where r²SCAN left them after a search in PBEsol, and corrected for its size", "program": "VASP 6.6.1, with our DFT code for the band gap and the permittivities, and pydefect 0.10.1 for the correction", "known_error": "Only two deep acceptors' levels were checked, which were 0.06 and 0.13 eV deeper than measured."}, "notes": ["Charges from +1 to −1 were calculated, in a supercell of 120 atoms whose images lie 12.3 Å apart. There, at one mean-value k-point, away from Γ, VASP relaxed eight defect structures with PBEsol, and then, with r²SCAN, the best at each charge that the defect held. A relaxation stops, often at its first step in the second functional, once it is predicted to gain under 4 meV more in the first or 8 meV in the second, and that gain is counted. One that runs out of steps may have up to 50 meV left. The size correction (after Kumagai and Oba) uses a static permittivity of 9.9 to 13.1 by axis. Of three sites it is on the one that is lowest at a charge of −1, by 0.05 and 0.23 eV in PBEsol. Its other charges were started only there, and on another site its levels may differ. Of the five sites that O has, only three were calculated.", "VASP then ran HSE06 on three of the defect's structures and on the perfect cell, with the atoms held. Those are the states that were stable in r²SCAN or might become so, and the hybrid hasn't tested any other charge. The valence-band top is the perfect cell's highest level, moved by r²SCAN's step from its k-point to the true top, and the gap of 2.8 eV is HSE06's by our DFT code. These values leave out spin–orbit coupling, which hardly changes the ground state's gap.", "Only the nearest neighbours are listed, so longer bonds may be left out.", "The remaining notes are on the crystal's structure and ground state.", "The gap of an oxide of Zn, Cd, In or tetravalent Sn in r²SCAN is often half the real one."], "caution": "Some of these results are doubtful; see the notes after them.", "structure": {"cell": {"a": 6.671, "b": 6.682, "c": 12.634}, "sites": [["Sn", "2a", 0, 0, 0], ["Sn", "4i", 0, 0, 0.2544], ["Sn", "4j", 0.5, 0, 0.1233], ["Sn", "4j", 0.5, 0, 0.3765], ["Ge", "2c", 0.5, 0.5, 0], ["O", "4e", 0.3035, 0, 0], ["O", "4f", 0.2051, 0.5, 0], ["O", "8l", 0, 0.1872, 0.3849], ["O", "8l", 0, 0.1944, 0.1268], ["O", "8m", 0.3064, 0, 0.2491]], "relaxed_in": "r²SCAN", "starting_structure": "an ordered model of a disordered alloy, made by putting other elements into a structure from the Materials Project or the Crystallography Open Database and relaxing it with the learned potential PET-OMat"}, "values": {"host_band_gap_eV": 2.84, "stable_charges": [0, -1], "further_charges_may_be_stable": true, "transition_levels": [{"charges": "0/-1", "above_valence_band_eV": 2.46, "below_conduction_band_eV": 0.37}]}, "ground_state": {"method": "r²SCAN", "program": "our DFT code", "energy_above_hull_meV_per_atom": 20, "magnetic_order": "none"}, "notes_on_the_results": {"notes": ["The study in r²SCAN has these doubts. At a charge of +1, but for the move of the valence-band top to HSE06's, holes are bound hardly more deeply than in the perfect crystal, if at all, and may lie on the host. So that charge isn't counted. Whether a charge more positive than 0 is stable isn't known, since that turns on an energy that this method can't give. The hybrid ran only on its structures, so a level beside a charge of +1 isn't settled here either.", "As the Fermi level rises through the gap, the defect's charge goes from 0 to −1. (0/−1) lies 2.46 eV above the valence-band top and 0.37 eV below the conduction-band bottom. No positive state was found to be stable in the gap.", "Counting from the valence-band top, the study from r²SCAN's energies, in the same gap, has (+1/0) at 0.13 eV; (0/−1) at 2.54 eV. Not all of that study's levels are settled.", "At a charge of −1, it has 1 Ge at 1.86 Å and 2 Sn at 2.02 Å, where O had 1 Ge at 1.92 Å and 2 Sn at 2.08 Å. At a charge of 0, with one unpaired electron and 82% of the atoms' spin on one N, it has 1 Ge at 1.94 Å and 2 Sn at 2.12 Å, where O had 1 Ge at 1.92 Å and 2 Sn at 2.08 Å.", "HSE06 often makes so wide a gap too narrow, by a few tenths of an eV or, in the widest, by over 2 eV, so levels may lie further from one edge or both than is given, and one just inside the true gap may be missed."]}, "run_times": {"this_property": ["Our DFT code, r²SCAN single point (24 atoms, 32 k-points): 11 s on 4 vCPUs (AMD EPYC).", "Our DFT code, HSE06 single point (24 atoms, 32 k-points): 51 s on 16 vCPUs (AMD EPYC).", "Our DFT code, r²SCAN single point with band energies (24 atoms, 75 k-points, bands at 4 k-points): 14 s on 4 vCPUs (AMD EPYC).", "Our DFT code, r²SCAN DFPT Γ-point phonons, permittivity and Born charges with their ground state (24 atoms, 72 k-points, further k-points of its own for the field's response): 2.2 min on 16 vCPUs (AMD EPYC).", "pydefect, finite-size charge corrections, 10 runs: 2 to 3 s each on 4 vCPUs (AMD EPYC), summing to 25 s.", "Its runs, timed or not, include those on the perfect crystal, and the semilocal search for the defect's structures."]}}